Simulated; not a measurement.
{"formula": "NbSe2Br2", "space_group": "P-1", "property": "effective masses", "method": {"name": "r²SCAN+rVV10 without spin–orbit coupling or phonons, as the bare bands' conductivity masses, averaged over each edge's carriers at 300 K", "program": "The DFT code and BoltzTraP2 26.3.1", "known_error": "In our tests against HSE06 with spin–orbit coupling, r²SCAN's mean masses were 8% off for the electrons of 12 semiconductors and 13% off for the holes of nine, which were mostly too light."}, "notes": ["A carrier's mass is the harmonic mean over directions.", "The distance to the next band is the least at one k-point, among the states within 0.1 eV of the edge.", "Coordinates of k are in the reciprocal axes of the conventional cell.", "The remaining notes are on the crystal's structure and ground state.", "The gap in r²SCAN+rVV10 is typically 20 to 30% too narrow, by our tests."], "caution": "Some of these results are doubtful; see the notes after them.", "structure": {"cell": {"a": 6.684, "b": 6.734, "c": 7.418, "alpha": 67.68, "beta": 67.97, "gamma": 60.3}, "sites": [["Nb", "2i", 0.1241, 0.2495, 0.0005], ["Se", "2i", 0.079, 0.5919, 0.6727], ["Se", "2i", 0.2573, 0.4612, 0.1351], ["Br", "2i", 0.1708, 0.9787, 0.7713], ["Br", "2i", 0.4175, 0.8503, 0.2292]], "relaxed_in": "r²SCAN+rVV10", "starting_structure": "a measured one from the Crystallography Open Database"}, "values": {"electron_mass_mₑ": 1.3, "electron_masses_by_direction_mₑ": {"at 13° from a": 0.6, "at 13° from the normal to the ac plane": 2.7, "at 13° from the normal to the ab plane": 5.2}, "electron_mass_within_layers_mₑ": 1.0, "electron_density_of_states_mass_mₑ": 2.7, "effective_density_of_conduction_states_at_300_K_per_cm3": 1.1e+20, "conduction_bottom_at": "near k = (0.06, 0.54, 0.27)", "distance_to_the_next_conduction_band_eV": 0.58, "hole_mass_mₑ": 2.2, "hole_masses_by_direction_mₑ": {"at 3° from c": 1.0, "at 25° from b": 4.0, "at 8° from the normal to the bc plane": 6.5}, "hole_mass_within_layers_mₑ": 3.6, "hole_density_of_states_mass_mₑ": 3.7, "effective_density_of_valence_states_at_300_K_per_cm3": 1.8e+20, "valence_top_at": "near k = (0.08, 0.4, 0.54)", "distance_to_the_next_valence_band_eV": 0.78}, "ground_state": {"method": "r²SCAN+rVV10", "program": "dft", "energy_above_hull_meV_per_atom": 0, "magnetic_order": "none"}, "notes_on_the_results": {"notes": ["HSE06 puts the valence top at zone-boundary point k = (0, 0.5, 0.5), so the holes' masses may differ from these."]}, "run_times": {"this_property": ["r²SCAN+rVV10 single point with band energies, 5 runs (10 atoms, 48 k-points): from 11 s (bands at 106 k-points) to 19 s (bands at 291 k-points) on 16 vCPUs (AMD EPYC), summing to 75 s.", "r²SCAN+rVV10 single point with band energies (10 atoms, 48 k-points, bands at 2 k-points): 9 s on 4 vCPUs (AMD EPYC).", "BoltzTraP2, band interpolation and Boltzmann transport (10 atoms, 2 bands, 619 irreducible k-points): 9 s on 4 vCPUs (AMD EPYC).", "Together these used 21 vCPU-minutes."]}}